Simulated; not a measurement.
{"formula": "Rh2FeSn", "space_group": "I4/mmm", "property": "relaxed structure and ground state", "method": {"name": "LDA", "program": "dft", "in_general": "The crystal is relaxed with density functional theory in a plane-wave PAW code, using LDA, the local density approximation, with spin. DFT starts from a learned potential's guess (PET-MAD or PET-OMat) where that lies near the starting structure, and from the starting structure too where the guess goes far. A few collinear magnetic orders are tried wherever a moment survives, and the relaxation keeps the starting symmetry unless such an order lowers it. All this is at 0 K, for perfectly ordered crystals, without zero-point energy, spin–orbit coupling, a Hubbard U or long-range dispersion forces.", "caveats": ["Its PAW files were made for PBE, and in tests two programs' LDA formation energies typically differed by 0.01 eV per atom, and by 0.02 in oxides."]}, "structure": {"cell": {"a": 4.032, "c": 6.98}, "sites": [["Rh", "4d", 0, 0.5, 0.25], ["Fe", "2a", 0, 0, 0], ["Sn", "2b", 0, 0, 0.5]], "relaxed_in": "LDA", "starting_structure": "a calculated one from the Materials Project", "before_relaxation": {"space_group": "I4/mmm", "cell": {"a": 4.131, "c": 7.022}, "sites": [["Rh", "4d", 0, 0.5, 0.25], ["Fe", "2a", 0, 0, 0], ["Sn", "2b", 0, 0, 0.5]]}}, "values": {"volume_Å3_per_atom": 14.19, "density_g_per_cm3": 11.13, "formation_energy_eV_per_atom": -0.201, "band_gap_eV": 0.0, "magnetic_order": "ferromagnetic", "net_spin_moment_μB_per_formula_unit": 3.61, "largest_atomic_spin_moment_μB": 2.92}, "notes_on_the_results": {"notes": ["Relaxed Rh₂FeSn: space group I4/mmm, 4 atoms in the primitive cell, 14.19 Å³ per atom, 11.13 g/cm³", "Neighbours: Rh has 4 Fe at 2.67 Å, 4 Sn at 2.67 Å and 4 Rh at 2.85 Å [cuboctahedron]. Fe has 8 Rh at 2.67 Å and 4 Sn at 2.85 Å [cuboctahedron]. Sn has 8 Rh at 2.67 Å and 4 Fe at 2.85 Å [cuboctahedron].", "Formation energy: −0.201 eV per atom, from fcc Rh (space group Fm-3m), hcp Fe (space group P6_3/mmc; LDA puts this form 160 meV per atom lower than bcc Fe) and white Sn (space group I4_1/amd; LDA puts this form 18 meV per atom lower than grey Sn).", "Magnetism: ferromagnetic, with a net moment of 3.61 μB per formula unit (μ₀M = 0.741 T). The moments within atomic spheres, whose radii are about 0.4 of each atom's shortest bond and so grow with it, are Rh 0.34, Fe 2.92 μB.", "This is the lowest state found from ten collinear starts. On the structure relaxed from parallel spins, rougher runs with fewer k-points give the states these energies in meV per Fe, by the share of Fe–Fe pairs that are opposed: parallel, 0; half at 4.03 Å, 1/4 at 4.51 Å and none at 6.98 Å, +49; none at 4.03 Å, half at 4.51 Å and all at 6.98 Å, +76; all at 4.03 Å, half at 4.51 Å and all at 6.98 Å, +81. With each relaxed and with the full k-points, the best other state of short period (all at 4.03 Å, half at 4.51 Å and none at 6.98 Å) lies 88 meV per Fe higher. An order that turns over less often, as with two layers up and two down, or unevenly, as with one spin in four, lies closer to parallel spins, at +49 meV per Fe in the rougher runs, but isn't counted as the best other state. At least one more order whose period is longer than the shortest in its direction lies closer too, and isn't counted either. The list leaves out further states, from +89 up.", "Band gap (LDA): none, so it is a metal. The density of states at the Fermi level, averaged over about 0.1 eV, is 0.98 per eV per atom. Its spin polarisation is 65%, in favour of the minority spin."]}, "run_times": {"this_calculation": ["LDA single point, 12 runs: from 4 s (4 atoms, 144 k-points, spin-polarised) to 64 s (16 atoms, 180 k-points, spin-polarised, light settings) on 4 vCPUs, summing to 4.0 min.", "LDA relaxation (4 atoms, 9×9×9 k-mesh, spin-polarised, 5 steps): 11 s on 4 vCPUs (AMD EPYC).", "LDA relaxation, 2 runs (spin-polarised): 10 s (4 atoms, 3,888 k-points, 4 steps) and 11 s (8 atoms, 320 k-points, 5 steps) on 16 vCPUs.", "LDA single point (4 atoms, 576 k-points, spin-polarised, light settings): 7 s on 4 vCPUs (AMD EPYC).", "LDA single point with band energies (4 atoms, 3,888 k-points, bands at 336 k-points, spin-polarised): 21 s on 4 vCPUs (AMD EPYC).", "Together these used 24 vCPU-minutes."]}}